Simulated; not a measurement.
{"material": "amorphous Pr₀.₆Ge₀.₄O₁.₇ on GaN", "family": "amorphous insulators on GaN and silicon carbide", "design": {"channel": "GaN", "host": "Pr", "guest": "Ge", "share": 0.4, "nitrogen": 0}, "what": "one cell of amorphous Pr₀.₆Ge₀.₄O₁.₇", "formula": "Pr22Ge15O63", "method": "Quenched from the melt with the learned potential PET-MAD, which also gave the vibrations, and relaxed with its cell in r²SCAN (our DFT code). The gap with vibrations is from one snapshot, so its difference from the gap at rest is noisy. A gap is at Γ. It passes over one filled level for every 20 anions, and up to as many empty ones that are spread over fewer than ten atoms. The optical permittivity is from r²SCAN in VASP.", "check_against_measurements": {"summary": "Barriers for holes were compared with 18 photoemission values from three groups, mostly of simple oxides on GaN. A change of insulator within one group's values was 0.63 eV off, against 1.03 eV for predicting no change, but among the metal oxides alone it was hardly better than predicting no change. Barriers for electrons failed the same check (1.6 eV off, no better than no change), and oxynitrides, the interface's own dipole and the other properties are unchecked.", "properties": {"barrier for holes": {"bar": "missed, with an error in a change of 0.63 eV, where 0.5 was allowed and predicting no change gives 1.03", "least_change_taken_as_resolved": "0.65 eV"}}, "failed": {"barrier for electrons": "an error in a change of 1.63 eV, against a bar of 0.50 and 1.60 for predicting no change"}}, "known_limit": "Against 12 measured cases on GaN and SiC, ten of this method's conduction edges were within about 0.8 eV, as often high as low. MgO's was about 3 eV too low, and that of an oxide of Al and Ti 1.5 eV too high. So a change in the barrier for electrons between insulators was no better than predicting none. Where our DFT code holds a lanthanide's 4f shell in the core, it uses pslibrary's PAW files with an added f projector. That projector was set by agreement with VASP, so a repeat in VASP isn't wholly independent.", "caveats": ["The learned potential treated Pr as La. DFT has Pr with its 4f shell in the core, so the edges leave out any 4f levels.", "By our own rule, a cell is partly crystallised if its cations' strongest Bragg peak is over half a perfect crystal's. Glassy ones have 0.15 to 0.4 of it, and some lie between.", "The hybrid's gaps of these glasses can miss those of real films by about 2 eV either way. Silica's is 9.9 eV against a measured 8.9 (Afanas'ev and Stesmans, 2000), and MgO's barriers on GaN are 2.3 eV for holes and 0.1 for electrons, against a measured 1.2 and 2.8 (Supardan and colleagues, 2019)."], "quench_ps": 14.1, "partly_crystallised": false, "density_g_cm3": 5.563, "optical_permittivity_zz": 3.579, "gap_ev": {"r2scan": 3.747, "hse06": 4.761, "dielectric_dependent_pbe0": 5.772, "dielectric_dependent_pbe0_with_vibrations": 5.796}, "cations": {"Ge": {"anions_around": 4.067, "median_bond_angstrom": 1.763}, "Pr": {"anions_around": 7.136, "median_bond_angstrom": 2.472}}, "largest_force_left_ev_angstrom": 0.036, "structure_from_learned_potential": {"lattice_angstrom": [[11.732, 0.0, 0.0], [0.0, 11.732, 0.0], [0.0, 0.0, 11.732]], "sites_fractional": [["Pr", 0.8274, 0.3837, 0.6346], ["Pr", 0.6246, 0.5927, 0.4193], ["O", 0.1581, 0.5866, 0.6598], ["Ge", 0.0242, 0.5654, 0.7267], ["Ge", 0.6191, 0.5673, 0.7011], ["O", 0.0855, 0.688, 0.1899], ["Pr", 0.3135, 0.418, 0.6593], ["Ge", 0.9628, 0.9448, 0.5881], ["O", 0.1224, 0.2332, 0.0725], ["O", 0.269, 0.7391, 0.4643], ["Pr", 0.8872, 0.6194, 0.1996], ["O", 0.8044, 0.2419, 0.2633], ["O", 0.0492, 0.8215, 0.595], ["Ge", 0.0647, 0.1159, 0.0014], ["O", 0.8125, 0.9688, 0.5955], ["O", 0.2287, 0.1195, 0.5036], ["O", 0.6737, 0.7869, 0.4646], ["Pr", 0.3335, 0.8012, 0.9964], ["O", 0.1466, 0.3275, 0.5927], ["O", 0.8797, 0.923, 0.9007], ["Ge", 0.1412, 0.2399, 0.4724], ["Pr", 0.5771, 0.6453, 0.1261], ["O", 0.2299, 0.5593, 0.3253], ["O", 0.6702, 0.8553, 0.0224], ["O", 0.5499, 0.6942, 0.6647], ["O", 0.3227, 0.5739, 0.8223], ["O", 0.7519, 0.3087, 0.8109], ["O", 0.5444, 0.1442, 0.7247], ["Pr", 0.3479, 0.0388, 0.7824], ["O", 0.4619, 0.944, 0.913], ["Pr", 0.1892, 0.929, 0.4362], ["O", 0.4029, 0.9139, 0.6376], ["Ge", 0.6089, 0.948, 0.9204], ["O", 0.1329, 0.8965, 0.2632], ["Ge", 0.0612, 0.8501, 0.1438], ["Pr", 0.3897, 0.1831, 0.3773], ["Pr", 0.2736, 0.35, 0.0081], ["Pr", 0.0755, 0.226, 0.7557], ["O", 0.4093, 0.1723, 0.9539], ["Ge", 0.4301, 0.9425, 0.2181], ["O", 0.8871, 0.4174, 0.13], ["O", 0.5227, 0.471, 0.7727], ["Pr", 0.0506, 0.6364, 0.4614], ["Pr", 0.7834, 0.7434, 0.8854], ["Ge", 0.7726, 0.8181, 0.3549], ["Pr", 0.065, 0.864, 0.8332], ["O", 0.7087, 0.7194, 0.2559], ["O", 0.5513, 0.0849, 0.4873], ["O", 0.3762, 0.9748, 0.3506], ["O", 0.9786, 0.6688, 0.8265], ["O", 0.4435, 0.2862, 0.5497], ["O", 0.7774, 0.9594, 0.3095], ["O", 0.0133, 0.0179, 0.7114], ["O", 0.9357, 0.5593, 0.6046], ["O", 0.2645, 0.8496, 0.8115], ["O", 0.6666, 0.9048, 0.7885], ["O", 0.3187, 0.6277, 0.0988], ["Pr", 0.3344, 0.7279, 0.6689], ["Ge", 0.1996, 0.5917, 0.1776], ["O", 0.1383, 0.8306, 0.0178], ["O", 0.1477, 0.4647, 0.1211], ["Pr", 0.5816, 0.2745, 0.8977], ["O", 0.003, 0.2375, 0.4167], ["O", 0.3921, 0.5542, 0.5241], ["O", 0.7643, 0.607, 0.0292], ["O", 0.6722, 0.082, 0.9493], ["Pr", 0.0396, 0.3386, 0.2435], ["O", 0.2211, 0.2966, 0.3592], ["O", 0.2592, 0.3064, 0.8123], ["O", 0.7418, 0.5661, 0.7853], ["O", 0.8983, 0.7425, 0.3823], ["O", 0.9482, 0.1748, 0.9215], ["O", 0.9821, 0.5046, 0.3367], ["O", 0.6984, 0.2485, 0.5511], ["O", 0.6587, 0.4911, 0.5797], ["O", 0.5222, 0.0605, 0.1762], ["O", 0.9993, 0.0101, 0.4604], ["O", 0.3251, 0.9941, 0.1129], ["Ge", 0.755, 0.3599, 0.1871], ["Pr", 0.8407, 0.4357, 0.9351], ["O", 0.6904, 0.4768, 0.2578], ["O", 0.9103, 0.2104, 0.6478], ["O", 0.3648, 0.2384, 0.1731], ["O", 0.462, 0.4365, 0.9899], ["Ge", 0.4508, 0.5454, 0.8896], ["O", 0.5135, 0.6724, 0.9344], ["Pr", 0.5946, 0.9107, 0.5974], ["Ge", 0.4068, 0.1221, 0.0924], ["Pr", 0.8101, 0.9894, 0.1008], ["Ge", 0.5621, 0.1995, 0.5845], ["O", 0.6905, 0.332, 0.0549], ["O", 0.9946, 0.4288, 0.7899], ["O", 0.4674, 0.8137, 0.164], ["O", 0.1585, 0.0674, 0.8925], ["Ge", 0.3433, 0.6232, 0.4013], ["O", 0.914, 0.818, 0.1316], ["O", 0.0125, 0.0155, 0.0996], ["Pr", 0.8321, 0.1295, 0.4362], ["Pr", 0.8158, 0.0841, 0.7834], ["O", 0.4641, 0.6315, 0.3156]]}, "structure_after_r2scan": {"lattice_angstrom": [[11.632, 0.292, 0.113], [0.292, 11.248, -0.23], [0.113, -0.23, 11.872]], "sites_fractional": [["Pr", 0.8229, 0.3889, 0.6484], ["Pr", 0.6289, 0.5843, 0.4106], ["O", 0.164, 0.5881, 0.66], ["Ge", 0.0297, 0.5599, 0.7248], ["Ge", 0.616, 0.5798, 0.7005], ["O", 0.0936, 0.7027, 0.2117], ["Pr", 0.3064, 0.4136, 0.6525], ["Ge", 0.9582, 0.9374, 0.5898], ["O", 0.1351, 0.2439, 0.0494], ["O", 0.2605, 0.7343, 0.4504], ["Pr", 0.9022, 0.6093, 0.2031], ["O", 0.7795, 0.1939, 0.2461], ["O", 0.0589, 0.8149, 0.5949], ["Ge", 0.0604, 0.126, 0.9935], ["O", 0.8059, 0.963, 0.602], ["O", 0.1741, 0.1124, 0.5633], ["O", 0.6677, 0.7839, 0.4653], ["Pr", 0.3306, 0.8149, 0.9956], ["O", 0.1277, 0.3521, 0.5866], ["O", 0.8819, 0.9273, 0.9112], ["Ge", 0.1237, 0.2351, 0.4852], ["Pr", 0.5815, 0.6548, 0.1218], ["O", 0.245, 0.5375, 0.3054], ["O", 0.6645, 0.85, 0.0317], ["O", 0.5328, 0.7064, 0.6679], ["O", 0.3098, 0.5404, 0.8342], ["O", 0.7564, 0.3036, 0.8148], ["O", 0.5629, 0.1366, 0.7246], ["Pr", 0.3418, 0.0522, 0.7855], ["O", 0.4599, 0.9527, 0.9136], ["Pr", 0.189, 0.9381, 0.4367], ["O", 0.3897, 0.9243, 0.6261], ["Ge", 0.6071, 0.9437, 0.9276], ["O", 0.1377, 0.9274, 0.2574], ["Ge", 0.0616, 0.8585, 0.1527], ["Pr", 0.4221, 0.1996, 0.3689], ["Pr", 0.2669, 0.3738, 0.9709], ["Pr", 0.0743, 0.2115, 0.7366], ["O", 0.4003, 0.1905, 0.959], ["Ge", 0.4134, 0.9625, 0.2156], ["O", 0.9079, 0.3779, 0.144], ["O", 0.5244, 0.476, 0.766], ["Pr", 0.0547, 0.6291, 0.4655], ["Pr", 0.7981, 0.7377, 0.9003], ["Ge", 0.7692, 0.814, 0.3584], ["Pr", 0.0676, 0.8612, 0.8358], ["O", 0.714, 0.7099, 0.2565], ["O", 0.5653, 0.0783, 0.4869], ["O", 0.3658, 0.0012, 0.3509], ["O", 0.9853, 0.6707, 0.8271], ["O", 0.446, 0.2836, 0.5548], ["O", 0.7712, 0.9585, 0.3155], ["O", 0.9983, 0.0106, 0.7176], ["O", 0.9395, 0.5553, 0.6077], ["O", 0.2687, 0.8435, 0.8113], ["O", 0.6729, 0.8939, 0.7977], ["O", 0.3217, 0.6328, 0.0903], ["Pr", 0.329, 0.7355, 0.6524], ["Ge", 0.2046, 0.5983, 0.1707], ["O", 0.1325, 0.8303, 0.0219], ["O", 0.1355, 0.4831, 0.1012], ["Pr", 0.5864, 0.2736, 0.9084], ["O", 0.0061, 0.2322, 0.3952], ["O", 0.3947, 0.5458, 0.5099], ["O", 0.7823, 0.5918, 0.0355], ["O", 0.669, 0.0819, 0.9593], ["Pr", 0.0978, 0.3319, 0.2398], ["O", 0.2342, 0.26, 0.3863], ["O", 0.2672, 0.273, 0.7863], ["O", 0.7378, 0.58, 0.7824], ["O", 0.8963, 0.7307, 0.3861], ["O", 0.9489, 0.1932, 0.9113], ["O", 0.007, 0.4966, 0.3292], ["O", 0.6984, 0.2586, 0.5495], ["O", 0.6639, 0.5036, 0.5772], ["O", 0.4975, 0.091, 0.1835], ["O", 0.9892, 0.9917, 0.459], ["O", 0.3106, 0.0144, 0.1109], ["Ge", 0.7694, 0.334, 0.1887], ["Pr", 0.864, 0.4043, 0.95], ["O", 0.7079, 0.4557, 0.2701], ["O", 0.9144, 0.2068, 0.6236], ["O", 0.3347, 0.2782, 0.1769], ["O", 0.4664, 0.4358, 0.9872], ["Ge", 0.4482, 0.545, 0.8876], ["O", 0.502, 0.6785, 0.9336], ["Pr", 0.5939, 0.9082, 0.6106], ["Ge", 0.3792, 0.1524, 0.0969], ["Pr", 0.8041, 0.0033, 0.115], ["Ge", 0.5706, 0.1967, 0.588], ["O", 0.703, 0.3267, 0.0559], ["O", 0.0038, 0.4237, 0.7929], ["O", 0.4585, 0.8258, 0.1643], ["O", 0.1532, 0.0602, 0.8845], ["Ge", 0.3467, 0.6128, 0.3877], ["O", 0.9154, 0.8239, 0.1427], ["O", 0.0025, 0.0415, 0.0983], ["Pr", 0.833, 0.1294, 0.4353], ["Pr", 0.8102, 0.078, 0.7889], ["O", 0.4698, 0.6257, 0.3041]]}, "run_times": ["r²SCAN and HSE06 on the channel's crystal in our DFT code (4 atoms): 11 s on 16 vCPUs (Intel Xeon).", "melt, quench and vibrations of the glass with PET-MAD, 6 runs (100 atoms): 1,585 to 2,849 s each on 4 vCPUs (AMD EPYC).", "r²SCAN relaxation of the glass in our DFT code, 6 runs (100 atoms): 306 to 564 s each on 16 vCPUs (Intel Xeon).", "levels of the glass in our DFT code, once with HSE06 and twice with dielectric-dependent PBE0, 6 runs (100 atoms): 336 to 656 s each on 16 vCPUs (Intel Xeon).", "melt and quench of the insulator on the channel with PET-MAD, 10 runs (285 atoms): 837 to 1,664 s each on 16 vCPUs (AMD EPYC, Intel Xeon).", "r²SCAN relaxation of the stack in our DFT code, 10 runs (375 atoms): 678 to 1,646 s each on 16 vCPUs (Intel Xeon)."]}